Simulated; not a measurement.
{"formula": "BaY2CuO5", "space_group": "Pnma", "property": "magnetic ordering temperature, exchange couplings and magnons", "method": {"name": "r²SCAN+U (U = 3 eV on Cu) fit to collinear orders' energies, with a classical Monte Carlo", "program": "The DFT code and UppASD 6.0.2", "known_error": "Our tests had too few crystals with such spins to give its error."}, "notes": ["The couplings are from the energies of collinear orders, with the relaxed crystal held. 15 runs were made, in cells of up to 72 atoms. The k-meshes have 12 to 24 points.", "The magnons are from linear spin-wave theory without anisotropy.", "Without a U, this fit gave KCuF₃ five times its measured temperature, so with spins on Cu its temperatures may be far too high.", "The Curie–Weiss temperature is much rougher than an ordering temperature, and can have the wrong sign where couplings compete.", "A coupling's neighbours are the number of such pairs that an atom of its first site has, on average.", "With the same couplings, quantum spins S would have mean-field and Curie–Weiss temperatures (S + 1)/S times as large as these classical ones.", "With a U the couplings and magnons may still be too strong. Classical spins order too low, which can hide that in the temperature.", "The remaining notes are on the crystal's structure and ground state.", "In our tests on ten oxides and oxychlorides of divalent Cu, the gap in r²SCAN with a U missed measured ones by 0.4 eV on average, and was from 1.0 too narrow to 0.4 too wide.", "r²SCAN+U can choose the wrong magnetic order, or give one to a crystal that really has none."], "structure": {"cell": {"a": 12.169, "b": 5.665, "c": 7.154}, "sites": [["Ba", "4c", 0.0952, 0.25, 0.0694], ["Y", "4c", 0.212, 0.25, 0.6155], ["Y", "4c", 0.426, 0.25, 0.8962], ["Cu", "4c", 0.34, 0.25, 0.2856], ["O", "4c", 0.4, 0.25, 0.5815], ["O", "8d", 0.0677, 0.507, 0.6644], ["O", "8d", 0.2279, 0.0046, 0.3557]], "relaxed_in": "r²SCAN+U (U = 3 eV on Cu)", "starting_structure": "a measured one from the Crystallography Open Database"}, "values": {"neel_temperature_K": null, "mean_field_temperature_K": 23, "curie_weiss_temperature_K": -25, "model_keeps_the_order": true, "magnon_bandwidth_meV": 13, "fastest_magnon_speed_km_per_s": 10.0, "slowest_magnon_speed_km_per_s": 0.99, "mean_spins_with_what_they_induce_μB": {"Cu": 1.0}, "chief_couplings": [{"pair": "Cu–Cu", "distance_Å": 5.06, "neighbours": 4, "spins": "half opposed", "J_meV": 0.06}, {"pair": "Cu–Cu", "distance_Å": 5.66, "neighbours": 2, "spins": "opposed", "J_meV": -0.82}, {"pair": "Cu–Cu", "distance_Å": 6.32, "neighbours": 2, "spins": "half opposed", "J_meV": -0.39}, {"pair": "Cu–Cu", "distance_Å": 7.15, "neighbours": 2, "spins": "opposed", "J_meV": -0.02}, {"pair": "Cu–Cu", "distance_Å": 8.33, "neighbours": 4, "spins": "opposed", "J_meV": -1.07}]}, "measured": ["Measured: Curie-Weiss temperature -38 K (green phase, earlier determination, static magnetic susceptibility).", "Measured: Curie-Weiss temperature -35 K (green phase, static magnetic susceptibility)."], "ground_state": {"method": "r²SCAN+U", "program": "dft", "energy_above_hull_meV_per_atom": 0, "magnetic_order": "antiferromagnetic"}, "notes_on_the_results": {"notes": ["They are fitted to E = −Σ J e·e over pairs of unit vectors, so a positive J favours parallel spins. There are 7 couplings, out to 8.3 Å, which take in those of longer bonds. Of the couplings, 2 are too small to tell from none, and taken as none. The fit misses the energies by 0.02 meV per spin, where those energies span 6.3 meV per spin.", "All of one atom's couplings add up to: Cu +5.98 meV. In such a sum each counts as positive where it favours this order. In the model, parallel spins lie 6.2 meV per spin above this order, with the structure held.", "In the model this order is stable against every small turn, so no spiral, canting or other order lies lower.", "In a classical Monte Carlo (UppASD) it orders at 14 K, against 23 K in mean field. In one direction the order has next to no stiffness, so the Monte Carlo's figure depends much on the shape of the sample that was simulated, and isn't given as a value."]}, "run_times": {"this_property": ["r²SCAN+U single point, 15 runs (spin-polarised): from 22 s (36 atoms, 24 k-points) to 63 s (72 atoms, 16 k-points) on 16 vCPUs (AMD EPYC), summing to 9.9 min.", "UppASD, classical Heisenberg Monte Carlo temperature scan with the model's ground state and spin waves (8 spins and 56 couplings per cell, supercells of some thousands of spins): 65 s on 16 vCPUs (AMD EPYC).", "Together these used 2.9 vCPU-hours."]}}